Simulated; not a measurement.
{"formula": "Nb4AuInC2", "space_group": "P-6m2", "property": "optical response and colour of a metal", "method": {"name": "r²SCAN", "program": "dft", "known_error": "In our tests on 21 metals, its reflectance near 633 nm missed the measured one by 4 percentage points in the median, but by 19 to 28 in copper, TiN and AuAl₂, and in an earlier test by 38 in VN."}, "notes": ["The spectrum is that of independent particles, without local fields or spin–orbit coupling. The free electrons' damping isn't calculated, but taken as 0.1 eV. The transitions between bands are smeared by 0.1 eV, and their lifetimes, which would smooth peaks and dips, are left out.", "A reflectance is a flat surface's at normal incidence, and the colour is that of its mirror reflection in daylight. They and ε are means over polarisations. The film is free-standing and has that mean ε, and the sunlight is AM1.5G. The sphere is far smaller than the wavelength, and a value for a range is a mean over photon energy. The dip is the lowest clear local minimum from 390 to 750 nm, and its place is only rough.", "The lowest plasmon is taken as the first energy at which ε₁ rises through zero with an ε₂ under 2, or under 5 if that zero is sharp. The strongest peak of energy loss can lie far higher. Over 8 eV ε₁ often grazes zero, so the plasmon can be many eV wide, and another zero could have counted. Its energy hasn't been tested against measurement."], "values": {"unscreened_plasma_energy_of_free_electrons_eV": 3.57, "least_unscreened_plasma_energy_over_polarisations_eV": 2.44, "polarisation_of_plasmon_and_onset": "across c", "lowest_plasmon_eV": 17.09, "interband_onset_eV": null, "reflectance_percent": {"450 nm": 52, "550 nm": 47, "633 nm": 56, "650 nm": 56}, "permittivity_at_633_nm": {"ε1": -0.91, "ε2": 22}, "dip_in_reflectance": {"wavelength_nm": 560, "reflectance_percent": 46}, "interband_ε2": {"0.5 eV": 30, "0.75 eV": 37, "1 eV": 58, "1.25 eV": 33, "1.5 eV": 31, "2 eV": 20, "3 eV": 17, "5 eV": 11}, "plasmonic_quality_−ε1/ε2_at_633_nm": 0.04, "colour_CIELAB": {"L*": 76, "a*": 4, "b*": -2, "C*": 4}, "sunlight_absorbed_by_an_opaque_piece_percent": 43, "daylight_through_a_10_nm_film_percent": 24, "width_of_hyperbolic_range_eV": 0.0, "absorption_of_a_small_sphere_in_water_um2_per_um3": {"400 to 700 nm": 12, "700 to 1350 nm": 4.3}, "mean_interband_ε2_from_800_to_2500_nm": 38}, "structure": {"cell": {"a": 3.177, "c": 14.081}, "sites": [["Nb", "2g", 0, 0, 0.3278], ["Nb", "2h", "1/3", "2/3", 0.1589], ["Au", "1a", 0, 0, 0], ["In", "1d", "1/3", "2/3", 0.5], ["C", "2i", "2/3", "1/3", 0.2423]], "relaxed_in": "r²SCAN", "starting_structure": "a calculated one from the Open Quantum Materials Database"}, "ground_state": {"method": "r²SCAN", "program": "dft", "energy_above_hull_meV_per_atom": 4, "magnetic_order": "none"}, "notes_on_the_results": {"notes": ["The free electrons' plasma energy is 3.57 eV (4.0 across c and 2.4 along c). The plasmon is given for light polarised across c, where the crystal conducts best. That polarisation's ε₁ first rises through zero at 0.59 eV, but with an ε₂ of 34 that is too damped to count as a plasmon. The lowest zero that is sharp, or has little loss, is the plasmon at 17.09 eV.", "Up to 8 eV, the mean ε₂ of the transitions between bands has local peaks of 58 at 1.0 eV and 13 at 5.3 eV. For light polarised across c, the ε₂ of the transitions between bands is already over 1 at 0.3 eV, the lowest energy that is looked at, so no onset is given. A clear window, in which it stays under 1 just above the plasmon, is looked for only where the plasmon lies under 5 eV.", "At 633 nm, by axis, ε is −2.2 + 23i across c and 1.7 + 21i along c. Depending on the polarisation, it reflects 58% across c and 53% along c, a contrast of 4 points by the unrounded values.", "Between 0.5 and 5 eV, a small sphere of it in water absorbs with its most prominent peak at 4.36 eV, where its cross-section for each volume is 40 μm² per μm³ and ε is −1.1 + 9.9i for the polarisation that absorbs most. The sphere's plasmon needs ε₁ near −3.5 and a small ε₂.", "From 3.66 eV to 4.45 eV, ε₁ is negative for one polarisation and positive for another, and that is the widest of several such stretches. But to count as hyperbolic it has to be larger in size than ε₂ in both, and no such range is 0.05 eV wide. Within that stretch it comes nearest at 4.28 eV, where ε is −1.7 + 11i across c and 3.6 + 8.0i along c."]}, "run_times": {"this_property": ["r²SCAN single point with independent-particle optics (8 atoms, 588 k-points, 106 bands, k·p interpolation between the k-points): 62 s on 4 vCPUs (AMD EPYC)."]}}